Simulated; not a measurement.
{"formula": "LaMg3Rh8", "space_group": "R3m", "property": "electric field gradients and quadrupole couplings", "method": {"name": "r²SCAN", "program": "dft", "known_error": "In our tests on 74 crystals, 83 quadrupole couplings of various elements lay typically 10% from the measured ones, and within 25% four times in five, though small ones can be far off."}, "notes": ["The gradients are for atoms at rest. Vzz is the tensor's principal value of largest size. A coupling is the size of eQVzz/h, for the isotope's tabulated quadrupole moment Q (Stone, IAEA, INDC(NDS)-0833, 2021). A site's number counts its element's sites in the structure's order."], "caution": "Some of these results are doubtful; see the notes after them.", "values": {"sites": {"Mg1": {"Vzz_1e21_V_per_m2": 0.85, "asymmetry": 0.0, "isotope": "25Mg", "quadrupole_coupling_size_MHz": 4.09, "highest_NQR_line_MHz": 1.23}, "Mg2": {"Vzz_1e21_V_per_m2": -0.28, "asymmetry": 0.0, "isotope": "25Mg", "quadrupole_coupling_size_MHz": 1.34, "highest_NQR_line_MHz": 0.402}, "Mg3": {"Vzz_1e21_V_per_m2": -0.1, "asymmetry": 0.0, "isotope": "25Mg", "quadrupole_coupling_size_MHz": 0.495, "highest_NQR_line_MHz": 0.148}, "La": {"Vzz_1e21_V_per_m2": -0.19, "asymmetry": 0.0, "Vzz_axis": "along c (towards a neighbouring Mg)", "isotope": "139La", "quadrupole_coupling_size_MHz": 0.93, "highest_NQR_line_MHz": 0.199}, "Rh1": {"Vzz_1e21_V_per_m2": -2.46, "asymmetry": 0.0}, "Rh2": {"Vzz_1e21_V_per_m2": 1.25, "asymmetry": 0.0}, "Rh3": {"Vzz_1e21_V_per_m2": 0.96, "asymmetry": 0.43}, "Rh4": {"Vzz_1e21_V_per_m2": -1.63, "asymmetry": 0.49}}}, "structure": {"cell": {"a": 5.204, "c": 25.673}, "sites": [["Mg", "3a", 0, 0, 0], ["Mg", "3a", 0, 0, 0.1163], ["Mg", "3a", 0, 0, 0.4829], ["La", "3a", 0, 0, 0.6127], ["Rh", "3a", 0, 0, 0.3008], ["Rh", "3a", 0, 0, 0.8], ["Rh", "9b", 0.165, 0.835, 0.386], ["Rh", "9b", 0.1674, 0.8326, 0.8809]], "relaxed_in": "r²SCAN", "starting_structure": "a guess, made by putting other elements into a known structure and scaling its cell"}, "ground_state": {"method": "r²SCAN", "program": "dft", "energy_above_hull_meV_per_atom": 75, "magnetic_order": "none"}, "notes_on_the_results": {"notes": ["At La, a coarser mesh of k-points changes the gradient by 7%.", "At Mg1, Mg2, Mg3, Rh1, Rh2, Rh3 and Rh4, a coarser mesh of k-points may change the gradient by up to a quarter, or by 0.04 × 10²¹ V/m² where it is small."]}, "run_times": {"this_property": ["r²SCAN single point with electric field gradients (12 atoms, 864 k-points): 17 s on 16 vCPUs (AMD EPYC).", "r²SCAN single point with electric field gradients (12 atoms, 500 k-points): 64 s on 4 vCPUs (Intel Xeon).", "Together these used 8.8 vCPU-minutes."]}}